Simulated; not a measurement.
{"formula": "Ba13Sn8Si6As22", "space_group": "I-42m", "property": "point defect", "of": {"defect": "As vacancy", "site": ["As", "8i", 0.1695, 0.1695, 0.9738]}, "method": {"name": "r²SCAN+rVV10 supercell at one k-point, searched from several starting structures in PBEsol, corrected for its size, and set against HSE06's band edges", "program": "VASP 6.6.1, with our DFT code for the band edges and the permittivity, and pydefect 0.10.1 for the correction", "known_error": "Seven anion vacancies' levels were 0.6 eV from measured ones on average; formation energies were 0.5 eV off for Schottky and Frenkel pairs, nearly all in halides, and a like calculation of neutral oxygen vacancies was 0.8 eV off."}, "notes": ["Charges from +3 to −1 were calculated, in a supercell of 49 atoms whose images lie 12.3 Å apart. There, at one mean-value k-point, away from Γ, VASP relaxed 15 defect structures with PBEsol, and then, with r²SCAN+rVV10, the best at each charge that the defect held. A relaxation stops, often at its first step in the second functional, once it is predicted to gain under 4 meV more in the first or 8 meV in the second, and that gain is counted. One that runs out of steps may have up to 50 meV left. The size correction (after Kumagai and Oba) uses a static permittivity taken as 20 to 23 by axis. In our DFT code's perturbation theory with r²SCAN a polar vibration is too near zero in frequency to fix the permittivity, and that vibration is taken as real and very soft. Of three sites it is on the one that is lowest at a charge of +3, by 0.32 and 0.33 eV in PBEsol. Its other charges were started only there, and on another site its levels may differ. Of the five sites that As has, only three were calculated.", "Only the nearest neighbours are listed, so longer bonds may be left out."], "caution": "The crystal's structure or ground state is in some doubt; see the notes after the results.", "values": {"host_band_gap_eV": 1.18, "stable_charges": [1, -1], "transition_levels": [{"charges": "+1/-1", "above_valence_band_eV": 0.84, "below_conduction_band_eV": 0.34}], "formation_energy_with_fermi_level_at_valence_band_top_eV": {"+1": 0.52, "0": 1.48, "-1": 2.19}, "formation_energy_with_fermi_level_in_mid_gap_eV": 1.11, "growth_for_these_energies": {"favours_the_defect": "most", "chemical_potentials_from_elements_at_0_K_eV": {"As": -0.49}, "in_equilibrium_with": ["elemental Si", "solid Ba₃Si₄As₆ (structure by analogy)", "solid Ba₃Sn₂As₄ from the Materials Project"]}, "opposite_growth": {"chemical_potentials_from_elements_at_0_K_eV": {"As": -0.08}, "in_equilibrium_with": ["solid BaSiAs₂ from Alexandria", "solid BaSn₂As₂ (structure by analogy)", "solid Ba₂SiAs₄ from our own calculations"], "adds_to_formation_energy_eV": 0.41}, "capture_of_a_carrier": {"charge_before": -1, "captures": "hole", "zero_phonon_line_eV": 0.71, "relaxation_energy_eV": 0.38, "mean_phonon_energy_meV": 9, "huang_rhys_factor": 44.3, "classical_barrier_to_nonradiative_capture_eV": 0.07, "emission_peak_if_radiative_eV": null, "emission_width_at_300_K_eV": null}}, "structure": {"cell": {"a": 14.488, "c": 13.624}, "sites": [["Ba", "2a", 0, 0, 0], ["Ba", "8i", 0.1675, 0.1675, 0.326], ["Ba", "16j", 0.1255, 0.367, 0.5844], ["Sn", "16j", 0.0497, 0.2279, 0.8334], ["Si", "4d", 0, 0.5, 0.25], ["Si", "8i", 0.0846, 0.0846, 0.5994], ["As", "4e", 0, 0, 0.2844], ["As", "8g", 0.1868, 0, 0.5], ["As", "8i", 0.1695, 0.1695, 0.9738], ["As", "8i", 0.1791, 0.1791, 0.6981], ["As", "16j", 0.0922, 0.3982, 0.3444]], "relaxed_in": "r²SCAN+rVV10", "starting_structure": "a measured one from the Crystallography Open Database"}, "ground_state": {"method": "r²SCAN+rVV10", "program": "our DFT code", "energy_above_hull_meV_per_atom": 0, "magnetic_order": "none"}, "notes_on_the_results": {"notes": ["Aligned by the mean electrostatic potential, HSE06's valence-band top lies 0.15 eV below r²SCAN+rVV10's, and its conduction-band bottom 0.12 eV above r²SCAN+rVV10's, whose gap is 0.90 eV with the supercell's settings. These values leave out spin–orbit coupling, which narrows the ground state's gap by 0.02 eV. Unless it is said below, a deep level stays put while those edges move, so its depth changes by that edge's shift.", "The level (+1/−1) takes more than one electron at once (negative U), and there the charge 0 lies 0.13 eV higher.", "At a charge of +1, its 2 nearest Sn (at first 2.72 Å away) move about 0.3 Å inwards. At a charge of −1, one Sn atom nearby moves 1.5 Å towards the site, and then has 2 As at 2.73 to 3.17 Å and 1 Sn at 2.95 Å.", "At a charge of −1 the defect can capture a hole from the valence-band top, which frees 0.71 eV. The atoms then move, by 14.1 amu^½ Å in mass-weighted distance, and give 0.38 eV to phonons, so the emission peaks at 0.33 eV. Of that relaxation, 0.07 eV is the correction for the cell's size, mostly for the ions' polarisation beyond it. The motion and its forces are only those within the cell. By the forces that set off that motion, the phonons' mean energy is 9 meV, and so the Huang–Rhys factor is 44. That makes the band 0.13 eV wide at half its height in the cold, and 0.33 eV at 300 K. The two states' parabolas cross 0.07 eV up, which is the classical barrier to capture without light. Any error in HSE06's gap passes into these energies. This capture is at the level (0/−1), 0.71 eV above the valence-band top and 0.47 eV below the conduction-band bottom. That isn't among the levels above, since the state at a charge of 0 misses being stable by 0.13 eV where it comes nearest. In that state, with one unpaired electron and 55% of the atoms' spin on two Sn, its 2 nearest Sn (at first 2.72 Å away) move by 0.1 to 0.4 Å inwards. Stiff modes rule the phonons' mean energy, so the Huang–Rhys factor is a lower bound. By these energies so much of what the capture frees goes to phonons that it would hardly give light, so its peak and width are only for information. In our tests in GaN, this method's emission peaks were 0.15 to 0.9 eV too low.", "The remaining notes are on the crystal's structure and ground state.", "At its size, the gap in r²SCAN+rVV10 is typically 20 to 40% too narrow, by our tests, and can be under half the real one."]}, "run_times": {"this_property": ["Our DFT code, r²SCAN single point (49 atoms, 2×2×2 k-mesh): 42 s on 4 vCPUs (AMD EPYC).", "Our DFT code, r²SCAN single point (49 atoms, 3×3×3 k-mesh): 23 s on 16 vCPUs (AMD EPYC).", "Our DFT code, r²SCAN single point with band energies, 4 runs (49 atoms): from 41 s (3×3×3 k-mesh, bands at 4 k-points) to 87 s (2×2×2 k-mesh, bands at 30 k-points) on 16 vCPUs, summing to 4.3 min.", "Our DFT code, HSE06 single point with band energies (49 atoms, 4 k-points, bands at 1 k-point): 15 min on 32 vCPUs (Intel Xeon).", "Our DFT code, r²SCAN DFPT Γ-point phonons, permittivity and Born charges with their ground state (49 atoms, 3×3×3 k-mesh, further k-points of its own for the field's response): 40 min on 16 vCPUs (Intel Xeon).", "Our DFT code, r²SCAN DFPT Γ-point phonons with their ground state (49 atoms, 4×4×4 k-mesh): 44 min on 16 vCPUs (Intel Xeon).", "pydefect, finite-size charge corrections, 15 runs: 2 to 3 s each on 4 vCPUs (AMD EPYC), summing to 32 s.", "Its runs, timed or not, include those on the perfect crystal, and any on an element, but not those behind its hull of competing phases."]}}